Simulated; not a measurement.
{"formula": "CaMg2MoN4", "space_group": "Pmn2_1", "property": "relaxed structure and formation energy", "method": {"name": "r²SCAN", "program": "dft", "known_error": "On compounds other than oxides and halides in our tests, it missed measured formation enthalpies by 0.06 eV per atom and volumes by 1.6% on average. Its competing phases and elements may have used one too. Put on one zero, their energies agreed within 0.13 meV per atom in nine of ten, but about one magnetic run in fifty ended in another state."}, "notes": ["A learned potential took the relaxation's first steps, and DFT finished it. No distortion of lower symmetry was looked for, except any that an order of spins or orbitals brings, so the crystal may be unstable against one.", "The hull is built from a list of measured and predicted phases of these elements, in the same method. Most of those were relaxed by a learned potential and then loosely by DFT, which in a few left the potential's cell as it was.", "In our tests the cohesive energies of 22 transition metals missed by 0.4 eV per atom on average, and a compound carries its elements' errors in proportion.", "A label such as N1 counts that element's sites, in the structure's order.", "The formation energy is relative to fcc Ca, hcp Mg, bcc Mo and N₂ molecules.", "Our list of phases has no other structure of this formula, so none was compared.", "The gap in r²SCAN is typically 20 to 30% too narrow, by our tests."], "structure": {"cell": {"a": 7.186, "b": 5.843, "c": 5.317}, "sites": [["Ca", "2a", 0, 0.1676, 0], ["Mg", "4b", 0.2464, 0.3306, 0.4831], ["Mo", "2a", 0, 0.8128, 0.4731], ["N", "2a", 0, 0.1317, 0.5379], ["N", "2a", 0, 0.7837, 0.1267], ["N", "4b", 0.2117, 0.6689, 0.5936]], "relaxed_in": "r²SCAN", "before_relaxation": {"source": "a calculated one from the Alexandria database", "space_group": "Pmn2_1", "cell": {"a": 7.21, "b": 5.905, "c": 5.379}, "sites": [["Ca", "2a", 0, 0.1644, 0], ["Mg", "4b", 0.2464, 0.3314, 0.4836], ["Mo", "2a", 0, 0.8133, 0.4744], ["N", "2a", 0, 0.1318, 0.5408], ["N", "2a", 0, 0.784, 0.1284], ["N", "4b", 0.2131, 0.6691, 0.5952]]}}, "values": {"formation_energy_eV_per_atom": -1.069, "energy_above_hull_meV_per_atom": 1, "cohesive_energy_eV_per_atom": 4.86, "band_gap_eV": 3.34, "gap_is_direct": false, "least_direct_gap_eV": 3.49, "density_g_per_cm3": 3.58, "volume_Å3_per_atom": 13.95, "magnetic_order": "none", "dimensions_of_bonding": 3, "is_polar": true, "nearest_neighbours_Å": {"Mo–N": 1.85, "Mg–N": 2.08, "Ca–N": 2.33}, "neighbours": {"Ca": "5 N (4 at 2.33 to 2.47 and 1 at 2.87 Å) [distorted CaN₅ trigonal bipyramid]", "Mg": "4 N (1 at 2.08, 2 at 2.09 and 1 at 2.14 Å) [MgN₄ tetrahedron, angles 104 to 120°]", "Mo": "4 N (3 at 1.85 and 1 at 1.89 Å) [MoN₄ tetrahedron, angles 106 to 113°]", "N1": "1 Mo at 1.89 Å, 2 Mg at 2.14 Å and 2 Ca at 2.47 and 2.87 Å", "N2": "1 Mo at 1.85 Å, 2 Mg at 2.09 Å and 1 Ca at 2.34 Å", "N3": "1 Mo at 1.85 Å, 2 Mg at 2.08 and 2.09 Å and 1 Ca at 2.33 Å"}, "shortest_distances_of_other_pairs_Å": {"Ca–Mo": 3.26, "Ca–Mg": 3.26, "Mg–Mo": 3.29, "Mg–Mg": 3.32}, "lowest_mixture_of_other_formulas": [{"formula": "Mg3MoN4", "space_group": "Pmn2_1", "share_of_atoms": 0.667, "formation_energy_eV_per_atom": -1.0, "structure_is_from": "the Materials Project"}, {"formula": "Ca3MoN4", "space_group": "Pmn2_1", "share_of_atoms": 0.333, "formation_energy_eV_per_atom": -1.209, "structure_is_from": "OQMD"}], "energy_above_that_mixture_meV_per_atom": 1}, "notes_on_the_results": {"notes": ["Through its 5 N, Ca shares edges with 2 Mg and 1 Mo, and corners with 2 Ca (Ca–N–Ca 171°), 6 Mg and 3 Mo. Through its 4 N, Mg shares an edge with 1 Ca, and corners with 3 Ca, 4 Mg (Mg–N–Mg 105 to 122°) and 4 Mo. Through its 4 N, Mo shares an edge with 1 Ca, and corners with 3 Ca and 8 Mg.", "No moments survive from a start with parallel spins.", "The band gap is indirect, from the zone-boundary point k = (0, 0.5, 0) to a point near k = (0.5, 0.2, 0.5). The least direct gap lies at a point near k = (0.5, 0.25, 0.46). Here k is in the reciprocal axes of the conventional cell."]}, "run_times": {"relaxation_and_ground_state": ["The learned potential PET-MAD, first guess at the structure, which DFT may not use (16 atoms): 11 s on 4 vCPUs (Intel Xeon).", "r²SCAN single point, 2 runs (16 atoms): 22 s (48 k-points, spin-polarised) and 23 s (180 k-points) on 4 vCPUs (AMD EPYC).", "r²SCAN relaxation (16 atoms, 48 k-points, 5 steps): 23 s on 4 vCPUs (AMD EPYC).", "r²SCAN single point with band energies (16 atoms, 48 k-points, bands at 74 k-points): 16 s on 16 vCPUs (AMD EPYC).", "r²SCAN single point with band energies, 2 runs (16 atoms, 48 k-points): 15 s (bands at 10 k-points) and 18 s (bands at 23 k-points) on 4 vCPUs (AMD EPYC).", "Together these used 12 vCPU-minutes."]}}